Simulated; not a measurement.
{"formula": "SrCaB2O5", "space_group": "Pbca", "property": "band gap", "method": {"name": "HSE06, without phonons or spin–orbit coupling, but for the values that name the coupling", "program": "dft"}, "structure": {"cell": {"a": 5.86, "b": 12.705, "c": 12.147}, "sites": [["Sr", "8c", 0.1131, 0.0845, 0.1205], ["Ca", "8c", 0.122, 0.2377, 0.868], ["B", "8c", 0.1188, 0.1756, 0.6108], ["B", "8c", 0.1236, 0.5128, 0.8793], ["O", "8c", 0.0032, 0.7298, 0.8124], ["O", "8c", 0.0879, 0.066, 0.6017], ["O", "8c", 0.1071, 0.0831, 0.3307], ["O", "8c", 0.1779, 0.0591, 0.911], ["O", "8c", 0.2271, 0.7249, 0.5447]], "relaxed_in": "r²SCAN", "starting_structure": "a guess, made by putting other elements into another crystal's structure, and relaxing or resizing it with learned potentials"}, "values": {"band_gap_eV": 6.56, "gap_type": "direct", "valence_top_at": "Γ", "conduction_bottom_at": "Γ", "least_direct_gap_eV": 6.56, "band_gap_with_spin_orbit_eV": 6.56}, "ground_state": {"method": "r²SCAN", "program": "dft", "energy_above_hull_meV_per_atom": 0, "band_gap_eV": 5.45, "magnetic_order": "none"}, "notes_on_the_results": {"notes": ["Spin–orbit coupling doesn't change the gap in r²SCAN on this structure, and so is taken not to change HSE06's."], "on_the_method": {"known_error": "In our tests on 19 crystals other than halides to which it gave over 6 eV, HSE06 missed the measured gap, mostly an edge of absorption, by 0.65 eV on average, and was usually too narrow."}}, "run_times": {"this_property": ["HSE06 single point with band energies (72 atoms, 8 k-points, bands at 4 k-points): 70 s on 32 vCPUs (Intel Xeon).", "r²SCAN+SOC single point with band energies (72 atoms, 12 k-points, with a search for the band edges over many further k-points): 86 s on 16 vCPUs (AMD EPYC).", "Together these used 60 vCPU-minutes.", "Of these, the runs added for a study of the band edges with spin–orbit coupling (methods run: r²SCAN+SOC) used 23 vCPU-minutes.", "A calculation may also rest on runs that weren't added for it."]}}